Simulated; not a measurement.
{"formula": "InCrS3", "space_group": "Cmc2_1", "property": "a calculation that gave no result", "of": {"calculation": "magnetocrystalline anisotropy", "settings": {"functional": "r2SCAN", "self-consistent": false}}, "method": {"name": "magnetocrystalline anisotropy, for the crystal as relaxed in r²SCAN+rVV10", "program": "dft"}, "notes": ["The remaining notes are on the crystal's structure and ground state.", "Without a U, the gap in r²SCAN+rVV10 of a compound with moments on an open d shell can be several times too narrow.", "r²SCAN+rVV10 can choose the wrong magnetic order, or give one to a crystal that really has none."], "structure": {"cell": {"a": 3.737, "b": 17.846, "c": 6.153}, "sites": [["In", "4a", 0, 0.1178, 0], ["Cr", "4a", 0, 0.3276, 0.0499], ["S", "4a", 0, 0.1069, 0.3892], ["S", "4a", 0, 0.2337, 0.7544], ["S", "4a", 0, 0.435, 0.2948]], "relaxed_in": "r²SCAN+rVV10", "starting_structure": "a calculated one from the Alexandria database"}, "ground_state": {"method": "r²SCAN+rVV10", "program": "dft", "energy_above_hull_meV_per_atom": 69, "magnetic_order": "antiferromagnetic"}, "notes_on_the_results": {"notes": ["The anisotropy is not settled, since the spins' response to spin–orbit coupling comes out unstable. An unstable response may be the method's fault, or the calculated collinear order may be no minimum."]}, "run_times": {"this_calculation": ["r²SCAN single point with force-theorem magnetic anisotropy, stopped by an error, 3 runs (20 atoms, 24 k-points, spin-polarised): 70 s to 2.1 min each on 16 vCPUs (AMD EPYC), summing to 4.7 min."]}}